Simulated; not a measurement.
{"formula": "Mg2VSbO6", "space_group": "R3", "property": "refractive index and optical absorption", "method": {"name": "r²SCAN by independent particles, moved to HSE06's gap, without excitons, local fields, phonons or spin–orbit coupling", "program": "dft", "known_error": "We have no test on magnets, and in our tests on 54 other crystals with direct gaps over 1.2 eV, it missed the refractive index measured below the gap by 3% on average."}, "notes": ["The onsets share the error of HSE06's gap. In our tests on seven magnetic oxides of Ti or V, HSE06's gap was 0.9 to 2.2 eV wider than the measured one.", "The remaining notes are on the crystal's structure and ground state.", "r²SCAN can choose the wrong magnetic order, or give one to a crystal that really has none."], "caution": "Some of these results are doubtful; see the notes after them.", "values": {"refractive_index_at_long_wavelengths": 1.89, "electronic_permittivity": 3.57, "refractive_index_at_589_nm": 1.92, "refractive_index_at_589_nm_by_polarisation": {"across c": 1.93, "along c": 1.92}, "birefringence_at_long_wavelengths": 0.013, "birefringence_at_589_nm": 0.014, "abbe_number": 33, "onset_of_direct_absorption_at_1_per_μm_eV": 3.28, "onset_above_band_gap_eV": 0.07, "onset_of_direct_absorption_at_10_per_μm_eV": 4.78, "direct_absorption_at_589_nm_per_μm": 0, "efficiency_of_an_ideal_solar_cell_0.5_μm_thick_by_direct_absorption_percent": 1.6}, "structure": {"cell": {"a": 5.144, "c": 13.796}, "sites": [["Mg", "3a", 0, 0, 0], ["Mg", "3a", 0, 0, 0.4993], ["V", "3a", 0, 0, 0.209], ["Sb", "3a", 0, 0, 0.7066], ["O", "9b", 0.0401, 0.3523, 0.7761], ["O", "9b", 0.0418, 0.6838, 0.278]], "relaxed_in": "r²SCAN", "starting_structure": "a calculated one from the Alexandria database"}, "ground_state": {"method": "r²SCAN", "program": "dft", "energy_above_hull_meV_per_atom": 85, "magnetic_order": "antiferromagnetic"}, "notes_on_the_results": {"notes": ["Every transition is moved up by 2.28 eV, which makes the least direct gap 3.25 eV, as in HSE06. The band gap in HSE06 is 3.21 eV, and without phonons nothing is absorbed between the two.", "The transition across r²SCAN's least direct gap is forbidden or nearly so: its Kane energy 2|p|²/m is under 0.01 eV. No transition at that point up to 3.0 eV higher has a mean Kane energy of 1 eV.", "The polarisations' onsets lie close together: their spread, from where one reaches 1 per μm to where all do, is 0.06 eV.", "Up to 10 eV, the mean ε₂, smoothed by 0.1 eV, has 5 peaks, of which the lowest in energy and the most prominent are 0.33 at 3.4 eV, 1.2 at 5.0 eV, 3.4 at 7.8 eV and 4.0 at 8.6 eV.", "The shift exceeds the gap that it corrects, so the strength of the absorption near the edge is uncertain. Where that absorption is strong, the index is uncertain too, even at long wavelengths. In a magnet one shift for all transitions is crude, and those within an ion's own shell, which colour many such crystals, are missing. If p, d or f levels of Sb form a band edge, spin–orbit coupling mixes them, which can brighten a weak or forbidden transition, though not one that parity forbids.", "The order of its spins splits polarisations that the given structure makes alike, so the spread of the onsets is unsure, and the birefringence may owe something to that order.", "The remaining notes are on the crystal's structure and ground state.", "Without a U, the gap in r²SCAN of a compound with moments on an open d shell can be several times too narrow."]}, "run_times": {"this_property": ["HSE06 single point (20 atoms, 32 k-points, spin-polarised): 40 s on 16 vCPUs (AMD EPYC).", "r²SCAN single point with independent-particle optics (20 atoms, 216 k-points, 145 bands, k·p interpolation between the k-points, spin-polarised): 2.0 min on 16 vCPUs (AMD EPYC).", "r²SCAN single point with independent-particle optics (20 atoms, 216 k-points, 1 k-point for the optics, 35 empty bands, spin-polarised): 78 s on 16 vCPUs (AMD EPYC).", "Together these used 64 vCPU-minutes."]}}